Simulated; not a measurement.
{"formula": "BaCuInF7", "space_group": "C2/c", "property": "relaxed structure and formation energy", "method": {"name": "r²SCAN+U (U = 3 eV on Cu)", "program": "dft", "known_error": "On oxides, oxysalts and halides of mono- and divalent Cu in our tests, each left out of the fit of its elements' energies, it missed measured formation enthalpies by 0.02 eV per atom on average. Its competing phases and elements may have used one too. Put on one zero, their energies agreed within 0.13 meV per atom in nine of ten, but about one magnetic run in fifty ended in another state."}, "notes": ["A learned potential took the relaxation's first steps, and DFT finished it. No distortion of lower symmetry was looked for, except any that an order of spins or orbitals brings, so the crystal may be unstable against one.", "The hull is built from a list of measured and predicted phases of these elements, in the same method. Most of those were relaxed by a learned potential and then loosely by DFT, which in a few left the potential's cell as it was.", "The energies of the metals with a U, and of O₂, F₂ and Cl₂, each have a shift that is fitted to measured formation enthalpies.", "A label such as F1 counts that element's sites, in the structure's order.", "The formation energy is relative to bcc Ba, Cu's fitted energy, tetragonal In and F₂'s fitted energy.", "Our list of phases has no other structure of this formula, so none was compared.", "The relaxed crystal is itself among the listed phases, one from the Materials Project.", "In our tests on five chlorides and bromides, the gap in r²SCAN with a U was up to 1.5 eV too narrow. We have tested no fluoride, whose gap may be several eV too narrow.", "r²SCAN+U can choose the wrong magnetic order, or give one to a crystal that really has none."], "caution": "Some of these results are doubtful; see the notes after them.", "values": {"formation_energy_eV_per_atom": -2.982, "energy_above_hull_meV_per_atom": 9, "band_gap_eV": 3.55, "gap_is_direct": false, "least_direct_gap_eV": 3.69, "density_g_per_cm3": 5.25, "volume_Å3_per_atom": 14.19, "magnetic_order": "ferromagnetic", "kind_of_order_is_decided_in_this_method": false, "net_moment_μB_per_formula_unit": 1.0, "dimensions_of_bonding": 3, "is_polar": false, "nearest_neighbours_Å": {"Cu–F": 1.86, "In–F": 2.02, "Ba–F": 2.67}, "neighbours": {"Ba": "8 F at 2.67 to 2.77 Å [BaF₈ cube; 2 more F at 3.24 Å]", "Cu": "6 F (2 at 1.86, 2 at 1.98 and 2 at 2.44 Å) [CuF₆ octahedron, uneven bonds, angles 74 to 106°]", "In": "6 F (2 at 2.02, 2 at 2.09 and 2 at 2.16 Å) [InF₆ octahedron, angles 78 to 102°]", "F1": "2 In at 2.16 Å (127° apart) and 2 Cu at 2.44 Å", "F2": "1 Cu at 1.86 Å and 2 Ba at 2.67 and 2.71 Å", "F3": "1 In at 2.02 Å and 2 Ba at 2.73 and 2.77 Å", "F4": "1 Cu at 1.98 Å and 1 In at 2.09 Å (Cu–F–In 113°)"}, "shortest_distances_of_other_pairs_Å": {"Cu–In": 3.39, "In–In": 3.87, "Cu–Cu": 3.95, "Ba–Cu": 3.99}, "lowest_mixture_of_other_formulas": [{"formula": "Ba3In2F12", "space_group": "P4/mbm", "share_of_atoms": 0.425, "formation_energy_eV_per_atom": -3.618, "structure_is_from": "the Materials Project"}, {"formula": "CuF2", "space_group": "P2_1/c", "share_of_atoms": 0.3, "formation_energy_eV_per_atom": -1.878, "structure_is_from": "the Materials Project"}, {"formula": "BaIn2F8", "space_group": "C2/m", "share_of_atoms": 0.275, "formation_energy_eV_per_atom": -3.236, "structure_is_from": "Alexandria"}], "energy_above_that_mixture_meV_per_atom": 9}, "structure": {"cell": {"a": 9.596, "b": 9.586, "c": 7.736, "beta": 127.08}, "sites": [["Ba", "4e", 0, 0.3887, 0.25], ["Cu", "4c", 0.25, 0.25, 0], ["In", "4a", 0, 0, 0], ["F", "4e", 0, 0.8992, 0.25], ["F", "8f", 0.1159, 0.3845, 0.0106], ["F", "8f", 0.1422, 0.1527, 0.4948], ["F", "8f", 0.2265, 0.1222, 0.1816]], "relaxed_in": "r²SCAN+U (U = 3 eV on Cu)", "before_relaxation": {"source": "a calculated one from the Materials Project", "space_group": "C2/c", "cell": {"a": 9.66, "b": 9.705, "c": 7.887, "beta": 125.04}, "sites": [["Ba", "4e", 0, 0.3843, 0.25], ["Cu", "4c", 0.25, 0.25, 0], ["In", "4a", 0, 0, 0], ["F", "4e", 0, 0.9039, 0.25], ["F", "8f", 0.1151, 0.3878, 0.0058], ["F", "8f", 0.1462, 0.1504, 0.4966], ["F", "8f", 0.2163, 0.1289, 0.1748]]}}, "notes_on_the_results": {"notes": ["Another state ties with parallel spins, which are shown by convention.", "The lowest orders that were compared lie within 1 meV per magnetic atom of each other, so in this method the crystal would order only below about 10 K, if at all, unless other pairs of spins couple more strongly.", "The magnetic order is undecided, since the lowest states are too close to rank with confidence.", "The gap depends on the order: in r²SCAN+U and on the same k-points, another state, with opposed spins and no net moment, has a gap that is 0.13 eV wider.", "Occupations of the d shells' natural orbitals, out of 1 for each spin, with U = 3 eV on Cu: Cu, majority 1.00 × 2, 0.99 × 2, 0.98 and minority 1.00 × 3, 0.99, 0.22.", "The electrons with a U may settle in several states, and this is the lowest that a search found in this cell.", "The band gap runs from the top of the valence bands at the zone-boundary point k = (0, 1, 0) in the majority spin to the bottom of the conduction bands at Γ in the other. The least direct gap within one spin lies at Γ. Here k is in the reciprocal axes of the conventional cell."]}, "run_times": {"relaxation_and_ground_state": ["r²SCAN+U single point, 6 runs (20 atoms): from 10 s (32 k-points, light settings) to 23 s (32 k-points, spin-polarised) on 4 vCPUs (AMD EPYC), summing to 1.8 min.", "r²SCAN+U single point, 7 runs (spin-polarised): from 9 s (20 atoms, 32 k-points, light settings) to 41 s (40 atoms, 64 k-points) on 16 vCPUs (AMD EPYC), summing to 2.4 min.", "r²SCAN+U search for the lowest filling of the orbitals, 2 runs (20 atoms, 12 k-points, spin-polarised, light settings): 17 to 91 s each on 4 vCPUs (AMD EPYC).", "r²SCAN+U relaxation (20 atoms, 32 k-points, spin-polarised, 5 steps): 16 s on 16 vCPUs (AMD EPYC).", "r²SCAN+U single point with band energies, 2 runs (20 atoms, 128 k-points, spin-polarised): 25 s (bands at 21 k-points) and 43 s (bands at 89 k-points) on 16 vCPUs (AMD EPYC).", "Together these used 74 vCPU-minutes."]}}